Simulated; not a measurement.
{"formula": "Sr2IrSn8", "space_group": "P4/mmm", "property": "optical response and colour of a metal", "method": {"name": "r²SCAN", "program": "dft", "known_error": "In our tests on 21 metals, its reflectance near 633 nm missed the measured one by 4 percentage points in the median, but by 19 to 28 in copper, TiN and AuAl₂, and in an earlier test by 38 in VN."}, "notes": ["The spectrum is that of independent particles, without local fields or spin–orbit coupling. The free electrons' damping isn't calculated, but taken as 0.1 eV. The transitions between bands are smeared by 0.1 eV, and their lifetimes, which would smooth peaks and dips, are left out.", "A reflectance is a flat surface's at normal incidence, and the colour is that of its mirror reflection in daylight. They and ε are means over polarisations. The film is free-standing and has that mean ε, and the sunlight is AM1.5G. The sphere is far smaller than the wavelength, and a value for a range is a mean over photon energy.", "The lowest plasmon is taken as the first energy at which ε₁ rises through zero with an ε₂ under 2, or under 5 if that zero is sharp. The strongest peak of energy loss can lie far higher. Over 8 eV ε₁ often grazes zero, so the plasmon can be many eV wide, and another zero could have counted. Its energy hasn't been tested against measurement.", "The remaining notes are on the crystal's structure and ground state.", "r²SCAN puts grey tin, the reference for Sn, about 0.1 eV per atom too far below white tin, the metal (against the real difference in Mehl et al., arXiv:2010.07168). So a metal's formation energy can be about 0.1 eV too high for each Sn atom, as our fit to measured intermetallics also finds, with a wide scatter. That changes its energy above the hull only where elemental Sn is a competing phase."], "structure": {"cell": {"a": 4.769, "c": 12.734}, "sites": [["Sr", "2g", 0, 0, 0.3046], ["Ir", "1a", 0, 0, 0], ["Sn", "2e", 0, 0.5, 0.5], ["Sn", "2h", 0.5, 0.5, 0.302], ["Sn", "4i", 0, 0.5, 0.1176]], "relaxed_in": "r²SCAN", "starting_structure": "a calculated one from the Alexandria database"}, "values": {"unscreened_plasma_energy_of_free_electrons_eV": 3.38, "least_unscreened_plasma_energy_over_polarisations_eV": 2.63, "polarisation_of_plasmon_and_onset": "across c", "lowest_plasmon_eV": 13.31, "interband_onset_eV": null, "reflectance_percent": {"450 nm": 64, "550 nm": 69, "633 nm": 71, "650 nm": 71}, "permittivity_at_633_nm": {"ε1": -16, "ε2": 26}, "interband_ε2": {"0.5 eV": 104, "0.75 eV": 92, "1 eV": 78, "1.25 eV": 54, "1.5 eV": 40, "2 eV": 24, "3 eV": 12, "5 eV": 6.1}, "plasmonic_quality_−ε1/ε2_at_633_nm": 0.64, "colour_CIELAB": {"L*": 86, "a*": 1, "b*": 4, "C*": 4}, "sunlight_absorbed_by_an_opaque_piece_percent": 29, "daylight_through_a_10_nm_film_percent": 19, "width_of_hyperbolic_range_eV": 0.0, "absorption_of_a_small_sphere_in_water_um2_per_um3": {"400 to 700 nm": 13, "700 to 1350 nm": 2.9}, "mean_interband_ε2_from_800_to_2500_nm": 71}, "ground_state": {"method": "r²SCAN", "program": "dft", "energy_above_hull_meV_per_atom": 93, "magnetic_order": "none"}, "notes_on_the_results": {"notes": ["The free electrons' plasma energy is 3.38 eV (3.7 across c and 2.6 along c). The plasmon is given for light polarised across c, where the crystal conducts best. With the transitions between bands, the lowest plasmon lies at 13.31 eV, where that polarisation's ε₁ rises through zero and ε₂, with the free electrons' part, is 0.43.", "For light polarised across c, the ε₂ of the transitions between bands is already over 1 at 0.3 eV, the lowest energy that is looked at, so no onset is given. A clear window, in which it stays under 1 just above the plasmon, is looked for only where the plasmon lies under 5 eV.", "At 633 nm, depending on the polarisation, it reflects 68% across c and 75% along c, a contrast of 7 points.", "The absorption of a small sphere of it in water has no strong, clear peak between 0.5 and 5 eV, but rises to 88 μm² per μm³ by 5 eV. The sphere's plasmon needs ε₁ near −3.5 and a small ε₂.", "From 0.3 eV, the lowest energy that is looked at, to 1.08 eV, ε₁ is negative for one polarisation and positive for another. But to count as hyperbolic it has to be larger in size than ε₂ in both, and no such range is 0.05 eV wide. Within that stretch it comes nearest at 0.91 eV, where ε is −22 + 79i across c and 28 + 94i along c."]}, "run_times": {"this_property": ["r²SCAN single point with independent-particle optics (11 atoms, 200 k-points, 170 bands, k·p interpolation between the k-points): 2.6 min on 4 vCPUs (AMD EPYC)."]}}